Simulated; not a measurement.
{"formula": "CrOCl", "space_group": "Pmmn", "property": "the elastic constants, and the bulk, shear and Young's moduli", "method": {"name": "small strains, starting from the crystal as relaxed in vdW-DF2", "program": "VASP 6.6.1", "run_in": "vdW-DF2", "as_run": ["VASP strained the relaxed crystal, in vdW-DF2."], "by_quantity": ["bulk modulus: vdW-DF2, Hill's mean"], "in_general": "The cell is strained slightly along each independent direction, its atoms are relaxed, and the elastic constants are read from the stresses, in the ground state's own method and magnetic order. The moduli are Hill's means for a dense polycrystal at 0 K. They say how a perfect crystal gives at first, and nothing of when it yields or breaks. Our DFT code, VASP or ABINIT gives the forces and stresses, and our own scripts fit the constants to them. Outside our DFT code they also relax the atoms, and they correct VASP's stress for its cutoff."}, "notes": ["VASP strained the relaxed crystal, in vdW-DF2."], "caution": "Some of these results are doubtful; see the notes after them.", "values": {"bulk_modulus_in_GPa": 42, "shear_modulus_in_GPa": 27, "Young's_modulus_in_GPa": 68}, "structure": {"origin_choice": 2, "cell": {"a": 3.269, "b": 3.935, "c": 7.928}, "sites": [["Cr", "2a", 0.25, 0.25, 0.1098], ["O", "2b", 0.25, 0.75, 0.0531], ["Cl", "2b", 0.25, 0.75, 0.6727]], "relaxed_in": "vdW-DF2", "starting_structure": "a calculated one from the Materials Project"}, "notes_on_the_results": {"notes": ["Elastic constants in GPa (atoms relaxed under strains of about 1%, x along a and y in the plane of a and b, averaged over magnetic domains): C₁₁ = 147, C₁₂ = 30.0, C₁₃ = 14.2, C₂₂ = 210, C₂₃ = 12.3, C₃₃ = 31.0, C₄₄ = 11.9, C₅₅ = 10.9, C₆₆ = 46.8.", "A polycrystal, by Hill's mean: bulk modulus 41.9 GPa, shear modulus 27.4 GPa, Young's modulus 67.5 GPa, Poisson's ratio 0.23. The crystal is so anisotropic that the mean is only a rough guide, since Reuss's and Voigt's bounds put the bulk modulus between 28.1 and 55.7 GPa and the shear modulus between 18.8 and 36.1 GPa."]}, "run_times": {"this_calculation": ["The learned potential PET-OMat, finite-difference Hessian to precondition DFT's relaxation, 9 runs (12 atoms): 9 to 12 s each on 4 vCPUs (AMD EPYC), summing to 85 s.", "VASP, vdW-DF2 relaxation in a fixed cell for the elastic constants, 9 runs (12 atoms, 96 k-points, spin-polarised): from 2.8 min (1 step) to 17 min (3 steps) on 16 vCPUs, summing to 81 min.", "Together these used 22 vCPU-hours."]}}